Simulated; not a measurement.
{"title": "HCl breaking the Si–Ge back bond of (*Ge)₂(*GeCl)SiCl, on Si₀.₅Ge₀.₅(100)-(2×1), with one Cl on each dimer atom, at site 4", "sort": "cleavage of a back bond", "process": "chemical etching, by neutral molecules or atoms in a vacuum, with no ions, light or solvent", "equation": "(*Ge)₂(*GeCl)SiCl + HCl(g) → (*Ge)(*GeCl)SiCl₂ + *GeH", "notation": "A star marks an atom that is bound to the rest of the solid, a dot a dangling bond, and (g) one molecule or atom in the gas.", "surface": "Si₀.₅Ge₀.₅(100)-(2×1), with one Cl on each dimer atom.", "molecules": ["HCl, hydrogen chloride"], "series": [{"series": "A molecule breaks one of a surface atom's bonds (the proton's relay: none; the surface: Si₀.₅Ge₀.₅(100)-(2×1), with one Cl on each dimer atom; the site: 4; the bond: to *Ge (a back bond); the atom's end groups: Cl; the atom's bonds to the solid: 3)", "what_changes": "the etchant", "here": "HCl"}, {"series": "A molecule breaks one of a surface atom's bonds (the etchant: HCl; the proton's relay: none; the surface: Si₀.₅Ge₀.₅(100)-(2×1), with one Cl on each dimer atom; the site: 4; the atom's end groups: Cl; the atom's bonds to the solid: 3; the kind of bond: one to the solid)", "what_changes": "the bond", "here": "to *Ge (a back bond)"}, {"series": "A molecule breaks one of a surface atom's bonds (the etchant: HCl; the proton's relay: none; the atom's end groups: Cl; the atom's bonds to the solid: 3; the kind of bond: one to the solid)", "what_changes": "the surface and its site, and where an atom has unlike bonds the one that breaks", "here": "Si₀.₅Ge₀.₅(100)-(2×1), with one Cl on each dimer atom; site 4; (*Ge)₂(*GeCl)SiCl; bond to *Ge (a back bond)"}, {"series": "A molecule breaks one of a surface atom's bonds (the etchant: HCl; the proton's relay: none; the surface: Si₀.₅Ge₀.₅(100)-(2×1), with one Cl on each dimer atom; the site: 4; the atom's end groups at first: Cl; the kind of bond: one to the solid; the earlier steps' gas: HCl)", "what_changes": "the number of earlier steps on that atom, and where an atom has unlike bonds the one that breaks", "here": "0, (*Ge)₂(*GeCl)SiCl, bond to *Ge (a back bond)"}, {"series": "A molecule breaks one of a surface atom's bonds (the etchant: HCl; the proton's relay: none; the surface: Si₀.₅Ge₀.₅(100)-(2×1), with one Cl on each dimer atom; the site: 4; the atom's end groups at first: Cl; the kind of bond: one to the solid; the earlier steps' gas: Cl₂)", "what_changes": "the number of earlier steps on that atom, and where an atom has unlike bonds the one that breaks", "here": "0, (*Ge)₂(*GeCl)SiCl, bond to *Ge (a back bond)"}, {"series": "A molecule breaks one of a surface atom's bonds (the etchant: HX; the proton's relay: none; the surface: Si₀.₅Ge₀.₅(100)-(2×1), with one X on each dimer atom; the site: atom 53, (*Ge)₂(*GeX)SiX; the bond: to *Ge (a back bond); the atom's end groups: X; the atom's bonds to the solid: 3)", "what_changes": "the halogen X", "here": "Cl"}], "method": {"slab": "The slab was cut from the bulk crystal, with 7 atomic layers and an H-capped back. The lowest 2 layers and their H are held. For this record DFT relaxed all but the 32 held atoms of the slab's 80 (Ge₂₈Si₂₈H₁₆Cl₈), in a periodic cell of 11.07 by 11.07 Å at 90° (1.22 nm²) that is 27.5 Å high. The cell's sides and the held atoms' places were set beforehand, with our DFT code, another plane-wave PAW code.", "dft": "Plane-wave PAW DFT in VASP 6.6.1, with a cutoff of 500 eV, a 2×2 mesh of k-points shifted from Γ by 0.5 and 0.5 of a step, Gaussian smearing of 0.01 eV and a dipole correction. Each gas is one molecule in a box, at the same cutoff. The PAW datasets are VASP's Cl_h, Ge_GW, Ge_d, H_GW and Si, whose projectors are applied in real space on slabs. Of an element's two, the one with the d shell as valence is for its atoms in the bonds that the search named, those that leave, those bound to N, O or F before the step, and a gas's. Structures were converged on r²SCAN+rVV10's own forces, to 0.03 eV/Å unless a doubt says otherwise, by our optimiser, in which a learned potential only chooses the next point. Each energy is then a single point from a fresh start, with its total moment held at a whole number. Where a closed shell on a slab had orbitals that polarise easily, or a narrow gap, a start with opposed moments was tried too, and a triplet if that won, if the gap was narrow or, in r²SCAN+rVV10, if one atom had filled and empty levels close together. A molecule with a small gap was tried at other total moments. Other methods began from r²SCAN+rVV10's moments, and on a slab kept an open shell's total. The lowest state is given, and that search can miss a lower one. The values in HSE06-D3(BJ), rev-vdW-DF2 and RPBE are such single points on r²SCAN+rVV10's structures, and not those methods' own minima or saddles. RPBE has no dispersion term, so can put a state that dispersion binds, as it does a large adsorbed molecule, far too high. Short launches in RPBE start each run, seed its spins, and print the charges of r²SCAN+rVV10's orbitals, which they then hold still. Their energies and forces, of which VASP can warn, aren't used. HSE06's exact exchange is on VASP's coarser grid (PRECFOCK = Fast), which by an estimate puts about 1% of such cases off by 0.02 to 0.05 eV, or over 10% of a small value.", "search": "Paths were searched with the potential PET-MAD (PET-MAD-S 1.6, learned from r²SCAN without spin), with D3(BJ) added. From 2 choices of reacting atoms it relaxed 96 poses with the bonds half made, tried to climb from 2 of them to saddles, and drove the bonds from 10 other starts, and found 11 paths, repeats included. 5 of the lowest paths were then tried in DFT. The record gives one that runs downhill from the gas if there is one, and otherwise the lowest, preferring those without side reactions. Each saddle has a negative curvature in DFT, and was followed down on both sides. A lower path, or another reaction altogether, may exist. Any barrier between the gas and the path's start wasn't searched for in DFT. Beside those counts, a second search from 22 new starts, with another learned potential, offered DFT two further paths. The path that is given came from it. The lowest product was also sought by a second search, from new starts.", "clusters": "A value “on a cluster” is the slab's in HSE06-D3(BJ), plus the named method's less HSE06-D3(BJ)'s on H16Cl2Ge6Si3, which is cut from each structure around the reacting atoms, with H on its 15 cut bonds. A gas is its own cluster. Those runs are PySCF's, all-electron and scalar-relativistic (X2C), with density fitting and no counterpoise correction. The functionals are in x2c-TZVPPall with added diffuse functions, and the VV10 and rVV10 terms are evaluated on densities that were converged without them. Whatever the cluster leaves out, such as most of a molecule's binding by dispersion, stays the hybrid's. As a test of the cut, the change from r²SCAN+rVV10 to HSE06-D3(BJ) in the barrier differs by 0.03 eV between cluster and slab, or 2% of that value. In six steps of deposition, ωB97M-V's values on a cluster lay a mean 0.07 eV (6%) from its values on the whole slab in our DFT code, mostly binding more, and 0.19 eV (25%) for one adsorption.", "zero_point_terms": "They are harmonic, from the vibrations of 10 atoms at and around the reacting bonds, with all the others held. DFT's are from central differences of 0.03 Å, which soften the turning of an X–H, so that a free H₂'s or HF's reads up to about 200i cm⁻¹. "}, "known_errors": ["Where 17 saddles from the same search were set against experiments, mostly for small molecules on silicon and metals, r²SCAN+rVV10's energy from the gas was off by 0.38 eV on average (70% of their mean size), and too low in 16. Against seven measured activation energies of eliminations from silanes, halodisilanes and germanes in the gas, r²SCAN+rVV10 with zero-point terms was off by 0.18 eV on average (8%), and missed our mark on the changes between like reactions (0.28 eV off, or about 100% of their mean size). On those molecules ωB97M-V (7%) and CCSD(T) (5%) met our marks. The highest step of one atom's removal didn't predict the measured activation energies of eight whole etches of Si and SiO₂, and missed our mark. Three of those, all by halogens or their atoms, had a stage for which no path to a stable product was found, and the other five were off by 0.8 eV on average (about 80%). These checks, and any counts of repeated searches, are from calculations in our DFT code, another code. The quickest 26 of 28 steps that were searched afresh in both codes had the same sort of outcome, though in one a search found only a part of the path. Their r²SCAN+rVV10 barriers and other energies differed by a mean 0.018 eV (under 2%), and by at most 0.05 eV but for two reaction energies (0.13 and 0.28 eV), whose searches probably found different products. The other 2 weren't compared.", "In a random 44 steps with a whole barrier, a harder search from another seed moved that by a mean 0.04 eV (3%), and lowered no highest saddle by over 0.05 eV, but in two it found only a barrier 0.3 or 0.5 eV (5 or 48%) higher. Of eight with a partial or stray path, it lowered one by 1.05 eV (75% of those barriers' mean). Of 11 with no barrier, it gave a saddle in one. ", "Energies are electronic ones, extrapolated to no smearing, with no zero-point, thermal or entropy terms and no spin–orbit coupling. They hold for this slab and coverage, and the slab's size wasn't varied for this case."], "doubts": ["The alloy is one random arrangement, with each layer half Ge and every dimer Si–Ge, whereas Ge gathers at a real face."], "reacting_bonds": {"mechanism_searched": "The reacting Si atom gains Cl, and the Ge atom from which it parts gains H.", "site_and_mechanism": "directly", "bonds_to_form": ["Si53–Cl81", "Ge46–H82"], "bonds_to_break": ["Cl81–H82", "Si53–Ge46"]}, "outcome": "One saddle was found on the path.", "values": [{"quantity": "barrier", "definition": "The energy of the saddle less that of the adsorbed complex. The path itself starts 0.16 eV above the latter, and no barrier between those two was calculated.", "eV": {"r²SCAN+rVV10": 1.67, "HSE06-D3(BJ)": 1.75, "rev-vdW-DF2": 1.52, "RPBE": 2.23, "ωB97M-V on a cluster": 1.88}, "agreement": "The slab's 3 methods with dispersion span 0.23 eV, or 14% of r²SCAN+rVV10's value.", "zero_point_term_to_add_eV": {"r²SCAN+rVV10": -0.05}}, {"quantity": "saddle's energy from the gas", "definition": "The energy of the saddle less that of the reactants apart. It's negative where the saddle lies below the gas's level.", "eV": {"r²SCAN+rVV10": 1.5, "HSE06-D3(BJ)": 1.57, "rev-vdW-DF2": 1.37, "RPBE": 2.29, "ωB97M-V on a cluster": 1.72}, "agreement": "The slab's 3 methods with dispersion agree on the sign, and span 0.20 eV, or 13% of r²SCAN+rVV10's value. RPBE, without dispersion, has the same sign as r²SCAN+rVV10.", "zero_point_term_to_add_eV": {"r²SCAN+rVV10": -0.03}}, {"quantity": "reverse barrier", "definition": "The energy of the saddle less that of the path's end.", "eV": {"r²SCAN+rVV10": 1.24, "HSE06-D3(BJ)": 1.23, "rev-vdW-DF2": 1.08, "RPBE": 1.21, "ωB97M-V on a cluster": 1.43}, "agreement": "The slab's 3 methods with dispersion span 0.16 eV, or 13% of r²SCAN+rVV10's value.", "zero_point_term_to_add_eV": {"r²SCAN+rVV10": -0.08}}, {"quantity": "largest rise", "definition": "Each method's own largest rise from one state to a later one, between the reactants and the products, among the states that it calculated. In r²SCAN+rVV10 it's from the adsorbed complex to the saddle.", "eV": {"r²SCAN+rVV10": 1.67, "HSE06-D3(BJ)": 1.75, "rev-vdW-DF2": 1.52, "RPBE": 2.29, "ωB97M-V on a cluster": 1.88}, "agreement": "The slab's 3 methods with dispersion span 0.23 eV, or 14% of r²SCAN+rVV10's value.", "zero_point_term_to_add_eV": {"r²SCAN+rVV10": -0.05}}, {"quantity": "adsorption energy", "definition": "The energy of the adsorbed complex less that of the reactants apart. It's negative where the gas binds, before it reacts. Only places near the reacting sites were searched.", "eV": {"r²SCAN+rVV10": -0.17, "HSE06-D3(BJ)": -0.17, "rev-vdW-DF2": -0.16, "RPBE": 0.06, "ωB97M-V on a cluster": -0.16}, "agreement": "The slab's 3 methods with dispersion agree on the sign, and span 0.01 eV, or 6% of r²SCAN+rVV10's value. RPBE, without dispersion, has the opposite sign to r²SCAN+rVV10.", "zero_point_term_to_add_eV": {"r²SCAN+rVV10": 0.02}}, {"quantity": "reaction energy", "definition": "The energy of the path's end less that of the reactants apart. It's negative where the step releases energy. The product is the minimum in which this path ends, and may not be the lowest.", "eV": {"r²SCAN+rVV10": 0.26, "HSE06-D3(BJ)": 0.34, "rev-vdW-DF2": 0.29, "RPBE": 1.08, "ωB97M-V on a cluster": 0.28}, "agreement": "The slab's 3 methods with dispersion agree on the sign, and span 0.08 eV, or 31% of r²SCAN+rVV10's value. RPBE, without dispersion, has the same sign as r²SCAN+rVV10.", "zero_point_term_to_add_eV": {"r²SCAN+rVV10": 0.05}}, {"quantity": "reaction energy to the lowest product found", "definition": "The same equation's energy, to the lowest product of a separate search over sites and conformers, which a learned potential proposed and DFT relaxed. No path to that product was calculated. This case's series take this value. Its route or site: directly. In it Ge45 is bonded to H82, Si37, Si40 and Ge52; Si53 is bonded to Cl81, Cl77, Ge50 and Ge46; Cl81 is bonded to Si53; H82 is bonded to Ge45.", "eV": {"r²SCAN+rVV10": 0.06, "HSE06-D3(BJ)": 0.15, "rev-vdW-DF2": 0.05, "RPBE": 0.83}, "agreement": "The slab's 3 methods with dispersion agree on the sign, and span 0.10 eV. RPBE, without dispersion, has the same sign as r²SCAN+rVV10."}], "rate_constants": {"about": "log₁₀ of rates in s⁻¹ over one saddle at one site, by harmonic transition-state theory. Each takes its method's energies, and r²SCAN+rVV10's quantum vibrations of the atoms that the zero-point terms cover, with those under 50 cm⁻¹ raised to that. The spread is that of the methods with dispersion. It isn't the whole error, since tunnelling, other paths, anharmonic motion and the other atoms' entropy are left out. None is given where a barrier is too low for the theory, or from a molecule that the method binds by under 3kT. They haven't been checked against measurements, and aren't rates of growth or etching.", "tables": [{"of": "From the gas over the saddle. It's for a free site and an ideal gas at 1 Torr, and holds while adsorbed molecules mostly desorb again. None is given where they would mostly fill the site.", "rates": [{"celsius": 25, "log10_per_second": {"r²SCAN+rVV10": -22.1, "HSE06-D3(BJ)": -23.4, "rev-vdW-DF2": -19.9, "RPBE": -35.5, "ωB97M-V on a cluster": -25.8}, "spread_in_decades": 5.9}, {"celsius": 250, "log10_per_second": {"r²SCAN+rVV10": -11.4, "HSE06-D3(BJ)": -12.2, "rev-vdW-DF2": -10.2, "RPBE": -19.0, "ωB97M-V on a cluster": -13.6}, "spread_in_decades": 3.4}, {"celsius": 600, "log10_per_second": {"r²SCAN+rVV10": -5.6, "HSE06-D3(BJ)": -6.1, "rev-vdW-DF2": -4.9, "RPBE": -10.2, "ωB97M-V on a cluster": -6.9}, "spread_in_decades": 2.0}]}, {"of": "From the adsorbed complex over the saddle. The molecule can desorb instead, so this doesn't rank gases by how readily they react.", "rates": [{"celsius": 25, "log10_per_second": {"r²SCAN+rVV10": -15.9, "HSE06-D3(BJ)": -17.3, "rev-vdW-DF2": -13.5, "RPBE": null, "ωB97M-V on a cluster": -19.5}, "spread_in_decades": 6.0}, {"celsius": 250, "log10_per_second": {"r²SCAN+rVV10": -4.4, "HSE06-D3(BJ)": -5.1, "rev-vdW-DF2": -3.0, "RPBE": null, "ωB97M-V on a cluster": -6.4}, "spread_in_decades": 3.4}]}, {"of": "Backwards from the path's end over the saddle.", "rates": [{"celsius": 25, "log10_per_second": {"r²SCAN+rVV10": -6.8, "HSE06-D3(BJ)": -6.8, "rev-vdW-DF2": -4.1, "RPBE": -6.3, "ωB97M-V on a cluster": -10.1}, "spread_in_decades": 6.0}, {"celsius": 250, "log10_per_second": {"r²SCAN+rVV10": 1.8, "HSE06-D3(BJ)": 1.8, "rev-vdW-DF2": 3.3, "RPBE": 2.1, "ωB97M-V on a cluster": -0.1}, "spread_in_decades": 3.4}, {"celsius": 600, "log10_per_second": {"r²SCAN+rVV10": 6.4, "HSE06-D3(BJ)": 6.5, "rev-vdW-DF2": 7.4, "RPBE": 6.6, "ωB97M-V on a cluster": 5.3}, "spread_in_decades": 2.1}]}]}, "states": {"about": "All of these are r²SCAN+rVV10's, unless a key names another method. An atom's number is its place in the cell, and a bonded neighbour is any atom within about 1.3 times the sum of the covalent radii, which at a saddle can be a mere contact. Energies count from the surface before the step, with any arriving gas far away. An imaginary wavenumber is from DFT's curvature along a direction that the optimiser's model gave, so its size is roughly a lower limit. Stiff vibrations are the harmonic ones above 1300 cm⁻¹, of the atoms around the reacting bonds alone. A slab's gap and edges are those of the whole thin slab at its k-points, surface states and underside included, so they aren't the material's own. Those points omit Γ, so they can overstate even the slab's gap, and serve only to compare states. Where a molecule has no bound empty level, its LUMO is a state of its box. The dipole is the whole cell's, and is positive where its positive end is on top. Bader's charges are left out where their basins were doubtful, and on a slab with covalent bonds between like atoms, where their signs can mislead. Hirshfeld's are on another scale, and are usually several times smaller. ", "in_order": [{"state": "the surface before the step", "is": "a minimum", "lengths_Å": {"Si53–Ge46": 2.38}, "bonded_neighbours_Å": {"Ge46": "Si53 2.38, Ge54 2.44, Ge38 2.44, Ge33 2.45", "Si53": "Cl77 2.04, Ge46 2.38, Ge45 2.39, Ge50 2.46"}, "hirshfeld_charges_e": {"Ge46": -0.01, "Si53": 0.11}, "gap_eV": {"r²SCAN+rVV10": 1.48, "HSE06-D3(BJ)": 1.89}, "band_edges_from_the_vacuum_eV": {"r²SCAN+rVV10": {"highest_filled": -6.31, "lowest_empty": -4.82}, "HSE06-D3(BJ)": {"highest_filled": -6.6, "lowest_empty": -4.71}}, "dipole_e_Å": -0.9}, {"state": "the arriving gas", "is": "a molecule of HCl", "lengths_Å": {"Cl81–H82": 1.28}, "stiff_vibrations_per_cm": [2979], "bonded_neighbours_Å": {"Cl81": "H82 1.28", "H82": "Cl81 1.28"}, "hirshfeld_charges_e": {"Cl81": -0.11, "H82": 0.11}, "homo_lumo_gap_eV": {"r²SCAN+rVV10": 7.79, "HSE06-D3(BJ)": 8.3}}, {"state": "the adsorbed complex", "is": "a minimum off the path, the lowest that was found with the gas whole, which may lie at another site", "energy_eV": -0.17, "lengths_Å": {"Cl81–H82": 1.28, "H82–Cl78": 2.55, "Cl81–Cl77": 3.71}, "stiff_vibrations_per_cm": [2895], "bonded_neighbours_Å": {"Cl77": "Si53 2.04", "Cl78": "Ge54 2.18", "Cl81": "H82 1.28", "H82": "Cl81 1.28"}, "hirshfeld_charges_e": {"Cl77": -0.06, "Cl78": -0.11, "Cl81": -0.12, "H82": 0.06}, "gap_eV": {"r²SCAN+rVV10": 1.49, "HSE06-D3(BJ)": 1.89}, "dipole_e_Å": -1.08}, {"state": "the path's start", "is": "a minimum", "energy_eV": -0.01, "lengths_Å": {"Si53–Cl81": 3.76, "Ge46–H82": 3.35, "Cl81–H82": 1.31, "Si53–Ge46": 2.4}}, {"state": "the saddle", "is": "a saddle", "energy_eV": 1.5, "lengths_Å": {"Si53–Cl81": 2.81, "Ge46–H82": 1.75, "Cl81–H82": 1.86, "Si53–Ge46": 2.79}, "angles_deg": {"H82–Cl81–Si53": 36, "Ge46–Si53–Cl81": 75, "Cl81–H82–Ge46": 143, "Si53–Ge46–H82": 36}, "imaginary_wavenumber_per_cm": 466, "stiff_vibrations_per_cm": [1323], "bonded_neighbours_Å": {"Ge46": "H82 1.75, Ge38 2.43, Ge54 2.44, Ge33 2.46, Si53 2.79", "Si53": "H82 1.70, Cl77 2.03, Ge45 2.39, Ge50 2.45, Ge46 2.79", "Cl81": "none", "H82": "Si53 1.70, Ge46 1.75"}, "hirshfeld_charges_e": {"Ge46": 0.06, "Si53": 0.17, "Cl81": -0.17, "H82": -0.04}, "gap_eV": {"r²SCAN+rVV10": 1.51, "HSE06-D3(BJ)": 1.92}, "dipole_e_Å": -0.96}, {"state": "the path's end", "is": "a minimum", "energy_eV": 0.26, "lengths_Å": {"Si53–Cl81": 2.05, "Ge46–H82": 1.54, "Cl81–H82": 2.62, "Si53–Ge46": 3.5}, "stiff_vibrations_per_cm": [1983], "bonded_neighbours_Å": {"Ge46": "H82 1.54, Ge38 2.41, Ge33 2.41, Ge54 2.44", "Si53": "Cl81 2.05, Cl77 2.07, Ge50 2.47, Ge45 2.47", "Cl81": "Si53 2.05", "H82": "Ge46 1.54"}, "hirshfeld_charges_e": {"Ge46": 0.04, "Si53": 0.2, "Cl81": -0.06, "H82": -0.09}, "gap_eV": {"r²SCAN+rVV10": 1.57, "HSE06-D3(BJ)": 1.98}, "dipole_e_Å": -0.9}]}, "structures": {"about": "Positions in Å of the reacting groups and the atoms that hold them, with the vacuum along +z. The minima and saddles are r²SCAN+rVV10's. The slab is periodic in its plane, so two bonded atoms may be printed a cell apart.", "the path's start": "Ge33 2.73 5.48 12.67; Ge38 0.01 8.29 12.39; Ge45 -1.40 4.23 13.85; Ge46 1.28 6.94 14.03; Ge50 -2.30 7.84 15.04; Si53 -0.63 6.06 15.19; Ge54 2.21 8.95 15.07; Cl77 -0.55 5.59 17.17; Cl81 2.72 5.41 16.77; H82 2.80 6.69 17.00", "the saddle": "Ge33 2.76 5.45 12.62; Ge38 -0.07 8.32 12.35; Ge45 -1.44 4.24 13.87; Ge46 1.38 7.07 13.85; Ge50 -2.32 7.90 15.05; Si53 -0.75 6.02 15.31; Ge54 2.28 8.94 15.13; Cl77 -0.79 5.85 17.33; Cl81 1.31 4.14 15.63; H82 0.92 5.86 15.03", "the path's end": "Ge33 2.78 5.47 12.52; Ge38 -0.01 8.36 12.30; Ge45 -1.49 4.20 14.08; Ge46 1.38 7.02 13.74; Ge50 -2.30 7.86 15.16; Si53 -1.11 5.83 15.90; Ge54 2.23 8.85 15.10; Cl77 -2.42 5.43 17.44; Cl81 0.68 5.77 16.89; H82 0.27 6.13 14.34"}, "run_times": ["search for the step's paths with the learned potential PET-MAD and D3(BJ) (82 atoms): 1,174 s on 16 vCPUs (AMD EPYC).", "starts for a second search with the learned potential PET-MAD and D3(BJ) (82 atoms): 340 s on 8 vCPUs (AMD EPYC).", "searches for saddles and their ends with a learned potential, and not DFT (82 atoms): 40 s on one shared H100.", "single points on a second search's paths with the learned potential PET-MAD and D3(BJ) (82 atoms): 59 s on 4 vCPUs (AMD EPYC).", "search for the lowest product with the learned potential PET-MAD and D3(BJ) (82 atoms): 163 s on 16 vCPUs (AMD EPYC).", "first guesses at the step's saddles with the learned potential PET-MAD and D3(BJ) (82 atoms): 251 s on 16 vCPUs (AMD EPYC).", "relaxations with a learned potential, and not DFT (82 atoms): 22 s on one shared H100.", "checks of the proposed structures with the learned potential PET-MAD and D3(BJ) (82 atoms): 28 s on 8 vCPUs (AMD EPYC).", "single points of a molecule or a capped cluster in HSE06-D3(BJ), ωB97M-V, r²SCAN+rVV10, in a triple-zeta basis, in PySCF, 4 runs (25 to 27 atoms): 272 to 422 s each on 16 vCPUs (AMD EPYC).", "single points of a molecule or a capped cluster in HSE06-D3(BJ), ωB97M-V, r²SCAN+rVV10, in a triple-zeta basis, in PySCF (2 atoms): 6 s on 8 vCPUs (AMD EPYC)."]}